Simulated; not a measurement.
{"formula": "Hf6Ni2S", "space_group": "C2/m", "property": "Bader charges", "method": {"name": "r²SCAN, with Bader's analysis of the density", "program": "our DFT code", "known_error": "In our tests on over 100 crystals, our DFT code's and VASP's mean charges of an element differed by 0.01 e in the median, and by about 0.3 e at most, in perchlorates, where our DFT code's match a calculation with all the electrons."}, "notes": ["Sites are numbered by element in the order of the structure's list, and are given only where an element's atoms differ by 0.05 e or more.", "A Bader charge is not an oxidation state: in a salt it's usually smaller, and in an alloy it also counts how the atoms share the space.", "Our own script averages the atoms' charges, and gives any maximum of the density on a bond between two like atoms of a non-metal or metalloid to those atoms.", "Electrons between the atoms, as in an electride, count as an atom's unless the density has a maximum there.", "The values leave out spin–orbit coupling."], "structure": {"cell": {"a": 11.166, "b": 3.367, "c": 8.957, "beta": 91.87}, "sites": [["Hf", "4i", 0.0727, 0, 0.2695], ["Hf", "4i", 0.3493, 0, 0.0779], ["Hf", "4i", 0.3611, 0, 0.4409], ["Ni", "4i", 0.245, 0, 0.7458], ["S", "2a", 0, 0, 0]], "relaxed_in": "r²SCAN", "starting_structure": "a calculated one from the Alexandria database"}, "values": {"mean_charges_e": {"Hf": 0.94, "Ni": -1.98, "S": -1.71}, "charges_of_unlike_sites_e": {"Hf1": 0.88, "Hf2": 1.22, "Hf3": 0.74}, "mean_basin_volumes_Å3": {"Hf": 17.9, "Ni": 20.7, "S": 19.4}}, "ground_state": {"method": "r²SCAN", "program": "our DFT code", "energy_above_hull_meV_per_atom": 51, "magnetic_order": "none"}, "run_times": {"this_property": ["Our DFT code, r²SCAN single point with Bader charges (9 atoms, 576 k-points): 15 s on 16 vCPUs (AMD EPYC)."]}}